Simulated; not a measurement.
{"series": "cyclo[C(CH2)CHCHCHCH]*, on the clean faces of conductors", "what_changes": "the face", "about": "These values are gathered from the members' own records, and the series may have further members that aren't given here. A pair of members is compared in the methods that have both. The methods disagree on it if two put it in opposite orders, each by more than any stated margin, and it's otherwise too close to tell if one is within that margin. Signs are counted likewise. A percentage is null where the mean size is within the margin. Agreement between methods doesn't show that they're right.", "quantities": [{"quantity": "the energy of cyclo[C(CH2)CHCHCHCH](g) → cyclo[C(CH2)CHCHCHCH]*, in eV", "methods_and_checks": ["Plane-wave PAW DFT. rev-vdW-DF2 made the structures and vibrations, from starts that learned potentials proposed, and r²SCAN+rVV10, optB88-vdW and RPBE are single points on those structures. optB88-vdW is close kin to rev-vdW-DF2, so their agreement shows little, and RPBE has no dispersion, so it binds large fragments too weakly. A star marks what is adsorbed. Each fragment is alone in its cell on a clean face, where a film that grows is crowded and rough. Energies are electronic, with no zero-point energy unless they say so. Against 9 binding energies of H, O and small molecules on Ru, Rh and Ir, derived from measurements, the mean absolute error was 0.33 eV (29% of the mean size) in rev-vdW-DF2, 0.49 (43%) in r²SCAN+rVV10, 0.33 (29%) in optB88-vdW and 0.29 (25%) in RPBE. In rev-vdW-DF2, all of them were too strong. RPBE's error is mostly that of NH₃ and two alkanes, which it binds too weakly or not at all. In rev-vdW-DF2, 7 differences between them of over 0.2 eV (0.61 on average) were 25% off, and 100% had the right sign. So rev-vdW-DF2 missed our pass mark (0.2 eV and 25%, with differences under 50% off and 85% right in sign). Trends between faces are barely tested. No measured case had a halogen, a precursor or a large ligand, or was on Mo or a compound."], "members": [{"member": "Al₃Sc(111)", "rev-vdW-DF2": -2.49, "r²SCAN+rVV10": -2.62, "optB88-vdW": -2.45, "RPBE": -1.2}, {"member": "D0₂₃-ZrAl₃(110)", "rev-vdW-DF2": -1.98, "r²SCAN+rVV10": -2.1, "optB88-vdW": -1.96, "RPBE": -0.99}, {"member": "HfN(100)", "rev-vdW-DF2": -3.27, "r²SCAN+rVV10": -3.9, "optB88-vdW": -3.44, "RPBE": -1.99}, {"member": "HfSi(210)", "rev-vdW-DF2": -2.49, "r²SCAN+rVV10": -2.63, "optB88-vdW": -2.45, "RPBE": -1.21}, {"member": "Ir(100)", "rev-vdW-DF2": -4.34, "r²SCAN+rVV10": -4.88, "optB88-vdW": -4.14, "RPBE": -2.64}, {"member": "Ir(111)", "rev-vdW-DF2": -3.74, "r²SCAN+rVV10": -4.3, "optB88-vdW": -3.51, "RPBE": -1.94}, {"member": "Ir(211)", "rev-vdW-DF2": -4.04, "r²SCAN+rVV10": -4.59, "optB88-vdW": -3.85, "RPBE": -2.47}, {"member": "Pt(111)", "rev-vdW-DF2": -3.35, "r²SCAN+rVV10": -3.96, "optB88-vdW": -3.15, "RPBE": -1.54}, {"member": "PtSi(011)", "rev-vdW-DF2": -2.81, "r²SCAN+rVV10": -3.29, "optB88-vdW": -2.76, "RPBE": -1.64}, {"member": "Rh(100)", "rev-vdW-DF2": -4.06, "r²SCAN+rVV10": -4.57, "optB88-vdW": -3.9, "RPBE": -2.34}, {"member": "Rh(111)", "rev-vdW-DF2": -3.69, "r²SCAN+rVV10": -4.2, "optB88-vdW": -3.53, "RPBE": -1.92}, {"member": "Rh(211)", "rev-vdW-DF2": -3.72, "r²SCAN+rVV10": -4.19, "optB88-vdW": -3.58, "RPBE": -2.05}, {"member": "Ru(0001)", "rev-vdW-DF2": -3.81, "r²SCAN+rVV10": -4.25, "optB88-vdW": -3.61, "RPBE": -2.05}, {"member": "ScSi(010)", "rev-vdW-DF2": -3.12, "r²SCAN+rVV10": -3.35, "optB88-vdW": -3.2, "RPBE": -2.04}, {"member": "ZrSi₂(021)", "rev-vdW-DF2": -2.32, "r²SCAN+rVV10": -2.6, "optB88-vdW": -2.25, "RPBE": -1.07}, {"member": "δ-Ni₂Si(100)", "rev-vdW-DF2": -2.74, "r²SCAN+rVV10": -3.04, "optB88-vdW": -2.58, "RPBE": -1.33}], "agreement": {"margin": 0.05, "all methods but RPBE": {"on_each_member's_sign": {"agree": 16, "disagree": 0}, "on_each_pair's_order": {"agree": 108, "disagree": 2, "too_close_to_tell": 10}}, "all methods": {"on_each_member's_sign": {"agree": 16, "disagree": 0}, "on_each_pair's_order": {"agree": 100, "disagree": 7, "too_close_to_tell": 13}}, "r²SCAN+rVV10 against rev-vdW-DF2": {"on_each_member's_sign": {"agree": 16, "disagree": 0}, "on_each_pair's_order": {"agree": 111, "disagree": 0, "too_close_to_tell": 9}, "mean_difference": -0.406, "mean_absolute_difference_as_percent_of_the_mean_size": 12.5, "mean_absolute_difference_in_changes_between_members_as_percent_of_their_mean_size": 24.4}, "optB88-vdW against rev-vdW-DF2": {"on_each_member's_sign": {"agree": 16, "disagree": 0}, "on_each_pair's_order": {"agree": 112, "disagree": 1, "too_close_to_tell": 7}, "mean_difference": 0.101, "mean_absolute_difference_as_percent_of_the_mean_size": 4.1, "mean_absolute_difference_in_changes_between_members_as_percent_of_their_mean_size": 14.9}, "RPBE against rev-vdW-DF2": {"on_each_member's_sign": {"agree": 16, "disagree": 0}, "on_each_pair's_order": {"agree": 104, "disagree": 6, "too_close_to_tell": 10}, "mean_difference": 1.47, "mean_absolute_difference_as_percent_of_the_mean_size": 45.3, "mean_absolute_difference_in_changes_between_members_as_percent_of_their_mean_size": 39.2}}}]}